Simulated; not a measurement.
{"formula": "Fe3RhPt12", "space_group": "P4/mmm", "property": "Bader charges", "method": {"name": "r²SCAN, with Bader's analysis of the density", "program": "our DFT code", "known_error": "In our tests on over 100 crystals, our DFT code's and VASP's mean charges of an element differed by 0.01 e in the median, and by about 0.3 e at most, in perchlorates, where our DFT code's match a calculation with all the electrons."}, "notes": ["Sites are numbered by element in the order of the structure's list, and are given only where an element's atoms differ by 0.05 e or more.", "A Bader charge is not an oxidation state: in a salt it's usually smaller, and in an alloy it also counts how the atoms share the space.", "Our own script averages the atoms' charges, and gives any maximum of the density on a bond between two like atoms of a non-metal or metalloid to those atoms.", "Electrons between the atoms, as in an electride, count as an atom's unless the density has a maximum there.", "The values leave out spin–orbit coupling.", "The remaining notes are on the crystal's structure and ground state.", "r²SCAN puts the magnetic metals Cr, Fe and Co too low in energy beside many of their compounds, so one that has been made can seem unstable, most of all where that element is among its competing phases.", "r²SCAN can give a metal moments that are too large, or that the real one lacks, and can choose the wrong order."], "caution": "The crystal's structure or ground state is in some doubt; see the notes after the results.", "structure": {"cell": {"a": 3.888, "c": 15.571}, "sites": [["Fe", "1a", 0, 0, 0], ["Fe", "2g", 0, 0, 0.2504], ["Rh", "1b", 0, 0, 0.5], ["Pt", "1c", 0.5, 0.5, 0], ["Pt", "1d", 0.5, 0.5, 0.5], ["Pt", "2h", 0.5, 0.5, 0.2484], ["Pt", "4i", 0, 0.5, 0.1243], ["Pt", "4i", 0, 0.5, 0.3723]], "relaxed_in": "r²SCAN", "starting_structure": "a calculated one from the Alexandria database"}, "values": {"mean_charges_e": {"Fe": 1.05, "Rh": 0.27, "Pt": -0.28}, "charges_of_unlike_sites_e": {"Pt1": -0.34, "Pt2": -0.14, "Pt3": -0.32, "Pt4": -0.34, "Pt5": -0.23}, "mean_basin_volumes_Å3": {"Fe": 9.5, "Rh": 13.5, "Pt": 16.1}}, "ground_state": {"method": "r²SCAN", "program": "our DFT code", "energy_above_hull_meV_per_atom": 12, "magnetic_order": "ferrimagnetic", "kind_of_order_is_decided_in_this_method": false}, "notes_on_the_results": {"notes": ["The remaining notes are on the crystal's structure and ground state.", "The magnetic order is undecided, since the lowest states are too close to rank with confidence.", "In its magnetic order, a distortion shifts atoms by up to 0.02 Å, which is averaged out in the structure that is given."]}, "run_times": {"this_property": ["Our DFT code, r²SCAN single point with Bader charges (32 atoms, 432 k-points, spin-polarised): 17 min on 16 vCPUs (Intel Xeon)."]}}